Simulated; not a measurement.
{"formula": "Cs2MoSCl5", "space_group": "I4mm", "property": "magnetic ground state among collinear orders", "method": {"name": "r²SCAN+U+rVV10 (U = 2.7 eV on Mo)", "program": "dft", "known_error": "On oxides and halides with a U in our tests, it told rightly whether a magnet has a net moment or is an antiferromagnet in 158 of 184, missed measured ordered moments by 0.3 μB on average, and gave an order to 10 of 11 that really have none. Its competing phases and elements may have used any of our builds. Put on one zero, their energies agreed within 0.13 meV per atom in nine of ten, but about one magnetic run in fifty ended in another state."}, "notes": ["The moments are spins alone, and a site's is that within a sphere whose radius is about 0.4 of its atom's shortest bond. That holds only a third to three quarters of a 4d or 5d ion's spin."], "caution": "Some of these results are doubtful; see the notes after them.", "values": {"magnetic_order": "antiferromagnetic", "kind_of_order_is_decided_in_this_method": false, "net_moment_μB_per_formula_unit": 0.0, "site_moments_μB": {"Mo": [0.96, -0.96], "S": [0.29, -0.29]}, "list_of_orders": [{"order": "the ground state's order (spins opposed in half of the Mo–Mo pairs at 7.12 Å and all at 7.35 Å)", "energy_meV_per_magnetic_atom": -0.4}, {"order": "parallel spins", "energy_meV_per_magnetic_atom": 0}, {"order": "spins opposed in half of the Mo–Mo pairs at 7.12 Å and half at 7.35 Å", "energy_meV_per_magnetic_atom": 0.3}, {"order": "spins opposed in 3/4 of the Mo–Mo pairs at 7.12 Å and 1/4 at 7.35 Å", "energy_meV_per_magnetic_atom": 1.1}, {"order": "spins opposed in all of the Mo–Mo pairs at 7.12 Å and none at 7.35 Å", "energy_meV_per_magnetic_atom": 2.0}]}, "structure": {"cell": {"a": 7.353, "c": 9.721}, "sites": [["Cs", "4b", 0, 0.5, 0], ["Mo", "2a", 0, 0, 0.2266], ["S", "2a", 0, 0, 0.0054], ["Cl", "2a", 0, 0, 0.4844], ["Cl", "8c", 0.2326, 0.2326, 0.25]], "relaxed_in": "r²SCAN+U+rVV10 (U = 2.7 eV on Mo)", "starting_structure": "a calculated one from the Alexandria database"}, "ground_state": {"method": "r²SCAN+U+rVV10", "program": "dft", "energy_above_hull_meV_per_atom": 121}, "notes_on_the_results": {"notes": ["By their coarse meshes of k-points, the list's energies can be several meV off.", "The magnetic order is undecided, since the lowest states are too close to rank with confidence. One of them has a net moment of 1.0 μB per formula unit, and the values are for another. Spins are opposed in half of the Mo–Mo pairs at 7.12 Å and in all at 7.35 Å. The spins form alternating (110) layers, 5.2 Å apart. With its spins parallel, the net moment is 1.00 μB per formula unit, which counts the spin outside the spheres too.", "This is the lowest state found from six collinear starts. The list's distances and energies, per Mo, are from rougher runs with fewer k-points, on the structure relaxed from parallel spins. With the full k-points, and relaxed only where that promised a gain, this state lies 0.4 meV per Mo below parallel spins. Relaxing this order promised next to no gain, so its structure is the one to which the parallel start relaxed. The gap depends on the order: in r²SCAN+U+rVV10 and on the same k-points, another state, with a net moment of 1.0 μB per formula unit, has a gap that is 0.16 eV narrower. The list leaves out the state without moments, which lies at +884.", "The electrons with a U may settle in several states, and this is the lowest that a search found in this cell.", "The gap in r²SCAN+U+rVV10 may be too narrow, but a U on Mo or W can also open a gap in a crystal that is really a metal."]}}